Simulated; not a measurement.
{"formula": "RhSe2", "space_group": "Pa-3", "property": "the band gap in LAK, TASK, mTASK or HLE17, semilocal stand-ins for a hybrid", "method": {"name": "a meta-GGA made for gaps, starting from the crystal as relaxed in r²SCAN", "program": "VASP 6.6.1", "settings": {"functional": "HLE17"}, "run_in": "HLE17", "in_general": "Each meta-GGA is self-consistent on the ground state's structure and magnetic order, without spin–orbit coupling. Against measured gaps, our mean signed errors for s–p semiconductors and for insulators over 4.5 eV were: TASK +0.1 and −0.5 eV, mTASK +0.4 and +0.5, LAK −0.2 and −2.4, HLE17 −0.3 and −1.7, and r²SCAN −0.6 and −2.5. All were low for oxides with empty d shells, and TASK averaged −0.7 in oxides and fluorides. VASP gives the levels, and our own scripts find the band edges. Any check in GPAW calls Libxc through a wrapper of our own for LAK and HLE17, and makes some of its PAW files afresh.", "caveats": ["HLE17's authors scaled its exchange and correlation empirically, partly to match semiconductors' measured band gaps, and this crystal may have been among those used."]}, "structure": {"cell": {"a": 6.049}, "sites": [["Rh", "4a", 0, 0, 0], ["Se", "8c", 0.3778, 0.3778, 0.3778]], "relaxed_in": "r²SCAN", "starting_structure": "a calculated one from the Materials Project"}, "values": {"band_gap_in_HLE17_in_eV": 0, "excess_of_the_least_direct_gap_over_the_band_gap_in_HLE17_in_eV": null}, "notes_on_the_results": {"notes": ["Band gap in HLE17, by VASP, on the structure that r²SCAN gave: none, so it is a metal. It was run without spin, as the ground state has no moments, so a gap that needs moments, as a Mott insulator's does, would be missed.", "Band gap in r²SCAN itself, by our DFT code in the ground state: none, so it is a metal."]}, "run_times": {"this_calculation": ["VASP, HLE17 ground state and band-edge search (12 atoms, 5×5×5 k-mesh): 3.2 min on 16 vCPUs (AMD EPYC)."]}}